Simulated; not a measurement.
{"formula": "MgMnGa", "space_group": "P2_1/m", "property": "orbital make-up of the electronic states", "method": {"name": "r²SCAN, with Löwdin's projections of the states", "program": "our DFT code", "known_error": "In our tests on 61 crystals, our DFT code and VASP agreed within 0.05 eV on a centre and 1 point on a share nine times in ten, but another choice of orbitals often changes a share by 10 to 60% of itself, and typically moves a centre by 0.1 eV, or by 0.3 for an early metal's d and 0.7 for a metal's p."}, "notes": ["Our DFT code projects the states on free atoms' orbitals, made orthogonal by Löwdin's method, and our own script averages over energy, so counts and shares are approximate.", "A shell's centre is the mean energy of the middle 80% of its filled states, over all its element's atoms, and its marks are the means around their 10% and 90% points. Its count includes its share of the bonds, so a formally empty shell has one too.", "Energies are from the Fermi level, and states are counted down to −12 eV, or −17 for Ga 4s and Ga 4p. A shell may have gaps between its marks, so its centre is a mean and needn't be a level. Weight in a distant band can pull a mark far out, and the centre too.", "Densities of states are of both spins, and are converged to about 5%, except beside narrow peaks and in dips. Those at the Fermi level are averaged over about 0.1 eV, so beside a steep edge they take in its tail.", "The rest of the states lies in shells that aren't named, such as most elements' outer s, or in no orbital, as between the atoms. Most metals' empty p shells aren't projected on, so their neighbours' counts and shares take in part of that weight.", "The remaining notes are on the crystal's structure and ground state.", "r²SCAN can give a metal moments that are too large, or that the real one lacks, and can choose the wrong order.", "r²SCAN's large moments on Mn made several metals' volumes over 5% too large in our tests."], "caution": "The crystal's structure or ground state is in some doubt; see the notes after the results.", "structure": {"cell": {"a": 3.211, "b": 4.326, "c": 7.42, "beta": 91.08}, "sites": [["Mg", "2e", 0.2478, 0.25, 0.1263], ["Mn", "2e", 0.7277, 0.25, 0.4617], ["Ga", "2e", 0.2331, 0.25, 0.7458]], "relaxed_in": "r²SCAN", "starting_structure": "a calculated one from the Alexandria database"}, "values": {"filled_shells": {"Mn 3d": {"electrons_per_atom": 5.6, "centre_eV": -3.31, "lower_mark_eV": -4.5, "upper_mark_eV": -1.3}, "Ga 4s": {"electrons_per_atom": 1.5, "centre_eV": -6.67, "lower_mark_eV": -8.8, "upper_mark_eV": -2.3}, "Ga 4p": {"electrons_per_atom": 3.2, "centre_eV": -2.83, "lower_mark_eV": -6.0, "upper_mark_eV": -0.8}}, "states_at_the_fermi_level_per_eV_per_atom": 0.29, "mean_states_per_eV_per_atom_in_ranges_from_the_fermi_level": {"−1.5 to 0 eV": 0.44, "−0.3 to 0 eV": 0.29, "0 to 0.3 eV": 0.38, "0 to 1.5 eV": 0.6}, "shares_at_the_fermi_level_percent": {"Mn 3d": 48, "Ga 4p": 26, "Ga 4s": 4, "the rest": 22}, "states_at_the_fermi_level_per_eV_per_atom_of_its_element": {"Mn 3d": 0.42, "Ga 4s": 0.035, "Ga 4p": 0.23}}, "ground_state": {"method": "r²SCAN", "program": "our DFT code", "energy_above_hull_meV_per_atom": 24, "magnetic_order": "antiferromagnetic"}, "notes_on_the_results": {"notes": ["Within 1.5 eV of the Fermi level the density of states, per eV and atom and averaged over about 0.1 eV, is highest (0.81) at +0.60 eV. Within 1.5 eV of the Fermi level it is lowest (0.29) at the Fermi level.", "The remaining notes are on the crystal's structure and ground state.", "The crystal's relaxation began in space group P4/nmm with 6 atoms in the primitive cell, and didn't keep that symmetry.", "The crystal lies 24 meV per atom above another structure of this formula, one from our own calculations in space group Imma.", "The pattern of the opposed spins is in doubt, since the order that was lowest in rougher runs seems to lack a change of structure by which the ground state gained.", "Against the structure on which the magnetic orders were first compared, the lowest one's relaxation strains the crystal by up to 17.2% and shifts atoms by up to 0.30 Å."]}, "run_times": {"this_property": ["Our DFT code, r²SCAN single point with density of states (12 atoms, 240 k-points, 1,485-point k-mesh for the density of states, spin-polarised): 52 s on 16 vCPUs (AMD EPYC)."]}}